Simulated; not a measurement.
{"formula": "ThNBr", "space_group": "P4/nmm", "property": "self-trapping of a carrier as a small polaron", "of": {"carrier": "electron"}, "method": {"name": "r²SCAN+rVV10 supercell at one k-point, searched from several distortions in PBEsol, with the carrier's self-interaction avoided by taking its energy from an orbital of the distorted, neutral cell and its forces from a run with a twentieth of it", "program": "VASP 6.6.1, with our DFT code for the permittivities", "known_error": "In 34 cases in oxides and halides, of which only three were free holes, it agreed with measurement on whether a carrier traps itself."}, "notes": ["The values leave out spin–orbit coupling.", "The remaining notes are on the crystal's structure and ground state.", "The gap in r²SCAN+rVV10 is typically 20 to 30% too narrow, by our tests."], "caution": "The crystal's structure or ground state is in some doubt; see the notes after the results.", "structure": {"origin_choice": 2, "cell": {"a": 4.093, "c": 7.585}, "sites": [["Th", "2c", 0.25, 0.25, 0.1514], ["N", "2a", 0.75, 0.25, 0], ["Br", "2c", 0.25, 0.25, 0.6334]], "relaxed_in": "r²SCAN+rVV10", "starting_structure": "a calculated one from the Materials Project"}, "values": {"trapping_energy_eV": 0.0}, "ground_state": {"method": "r²SCAN+rVV10", "program": "our DFT code", "energy_above_hull_meV_per_atom": 0, "magnetic_order": "none"}, "notes_on_the_results": {"notes": ["The supercell has 48 atoms, and its images lie 11.2 Å apart. In that cell, at one mean-value k-point, away from Γ, VASP relaxed two starting distortions with PBEsol, in which none bound the electron, and then the likeliest of them with r²SCAN+rVV10. In r²SCAN+rVV10, at that k-point, the undistorted cell's lowest empty orbital is 92% on Th, counting only what lies within spheres about the atoms, which would miss much of it if it is s-like.", "No self-trapped electron was found. From the likeliest starting structure it spread too far to count as localised in both functionals, even when the forces that it exerts on the atoms were artificially increased. So the trapping energy is given as 0. A large polaron, wider than the cell, isn't ruled out.", "A starting distortion around a single atom was calculated for Th, and for no other element. Much of the conduction-band bottom lies on Th, whose 5f levels r²SCAN+rVV10 puts too low, so the result is less certain than usual.", "The remaining notes are on the crystal's structure and ground state.", "The crystal's strongest bonds, judged by their lengths, formed layers before its relaxation, and now form a three-dimensional network."]}, "run_times": {"this_property": ["Our DFT code, r²SCAN single point, 2 runs (6 atoms): 5 s (64 k-points) and 7 s (294 k-points) on 4 vCPUs (AMD EPYC).", "Our DFT code, r²SCAN single point with band energies, 2 runs (6 atoms, 64 k-points): 6 s (bands at 10 k-points) and 8 s (bands at 67 k-points) on 4 vCPUs (AMD EPYC).", "Our DFT code, r²SCAN DFPT Γ-point phonons, permittivity and Born charges with their ground state (6 atoms, 64 k-points, further k-points of its own for the field's response): 33 s on 4 vCPUs (AMD EPYC).", "pydefect, finite-size charge corrections, 2 runs: 2 s each on 4 vCPUs (AMD EPYC)."]}}